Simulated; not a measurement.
{"formula": "Ba2LuNbO6", "space_group": "Fm-3m", "property": "Seebeck coefficient against doping and temperature", "of": {"carriers": "holes"}, "method": {"name": "Boltzmann equation at a constant relaxation time, on r²SCAN's bands with spin–orbit coupling", "program": "The DFT code and BoltzTraP2 26.3.1", "known_error": "In our only tests with gaps over 1 eV in r²SCAN, on three oxides and TiCoSb, whose gaps reach 2.2 eV, it fell short of all 14 measured coefficients, typically by a third."}, "notes": ["r²SCAN puts lutetium's filled 4f level too high, which may make the holes too heavy. In our tests on 66 wide-gap oxides of Lu, their conductivity mass in r²SCAN was typically 1.5 times that on HSE06's bands, and in 20 it was over twice that.", "BoltzTraP2 interpolated the bands from 95 k-points that symmetry leaves distinct, and misses further points near the edges by about 1 meV.", "Each mass is that of one parabolic band with as many holes and the same conductivity or Seebeck coefficient.", "While one sign of carrier conducts, the coefficient depends on how the relaxation time changes with energy, and not on its length. The second set of values has scattering in proportion to the density of states, which in doped crystals missed measurements by more, nearly always falling short, and sometimes had the wrong sign.", "Doping only moves the Fermi level in the static crystal's bands, which is crude at 10²¹ per cm³. Phonon drag and polarons are left out, and whether the crystal can be so doped or so heated isn't calculated.", "The remaining notes are on the crystal's structure and ground state.", "In a wide-gap oxide of Ti, V, Nb, Ta, Mo or W, the gap in r²SCAN is typically 0 to 15% below the measured edge of absorption, by our tests."], "caution": "Some of these results are doubtful; see the notes after them.", "values": {"net_doping_per_cm3": [1e+18, 1e+19, 1e+20, 1e+21], "seebeck_coefficient_microvolt_per_K": {"300 K": [704, 506, 312, 143], "600 K": [804, 605, 408, 217], "900 K": [855, 657, 459, 264]}, "seebeck_coefficient_with_scattering_by_density_of_states_microvolt_per_K": {"300 K": [611, 413, 225, 77], "600 K": [722, 524, 327, 143], "900 K": [784, 586, 388, 196]}, "conductivity_over_relaxation_time_1e18_per_ohm_m_s": {"300 K": [0.011, 0.11, 1.1, 11], "600 K": [0.0092, 0.092, 0.92, 8.6], "900 K": [0.0069, 0.069, 0.69, 6.5]}, "fermi_level_below_the_valence_band_top_eV": {"300 K": [-0.14, -0.08, -0.01, 0.07], "600 K": [-0.35, -0.23, -0.11, 0.03], "900 K": [-0.59, -0.41, -0.23, -0.04]}, "conductivity_mass_in_electron_masses": {"300 K": [2.5, 2.5, 2.5, 2.6], "600 K": [3.1, 3.1, 3.1, 3.3], "900 K": [4.1, 4.1, 4.1, 4.3]}, "seebeck_mass_in_electron_masses": {"300 K": [5.1, 5.1, 5.2, 5.7], "600 K": [5.5, 5.5, 5.5, 5.6], "900 K": [5.5, 5.5, 5.5, 5.5]}, "highest_power_factor_over_relaxation_time_1e10_W_per_m_K2_s": {"300 K": 22, "600 K": 41, "900 K": 46}, "doping_at_that_power_factor_per_cm3": {"300 K": 1e+21, "600 K": 1e+21, "900 K": 1e+21}, "seebeck_coefficient_at_that_power_factor_microvolt_per_K": {"300 K": 143, "600 K": 217, "900 K": 264}, "gap_of_these_bands_eV": 3.28}, "structure": {"cell": {"a": 8.386}, "sites": [["Ba", "8c", 0.25, 0.25, 0.25], ["Lu", "4a", 0, 0, 0], ["Nb", "4b", 0.5, 0.5, 0.5], ["O", "24e", 0.2619, 0, 0]], "relaxed_in": "r²SCAN", "starting_structure": "a calculated one from the Materials Project"}, "ground_state": {"method": "r²SCAN", "program": "dft", "energy_above_hull_meV_per_atom": 0, "magnetic_order": "none"}, "notes_on_the_results": {"notes": ["The bands have a gap of 3.28 eV, against a gap of 3.47 eV without spin–orbit coupling.", "Within 0.3 eV of their top, the valence bands have maxima at Γ (one valley), at Γ (one valley, shared by 2 bands, 0.05 eV lower), at Γ (one valley, shared by 2 bands, 0.23 eV lower) and at Γ (one valley, 0.25 eV lower).", "The highest power factor is sought among the dopings of 10¹⁷ to 10²¹ per cm³ that give the coefficient the carriers' own sign, and leave the Fermi level within 0.5 eV of the gap. At 300, 600 and 900 K it is still rising at one of those limits."]}, "run_times": {"this_property": ["r²SCAN+SOC single point with band energies, 3 runs (10 atoms, 4×4×4 k-mesh): from 8 s (bands at 20 k-points) to 13 s (bands at 63 k-points) on 16 vCPUs (AMD EPYC), summing to 33 s.", "BoltzTraP2, band interpolation and Boltzmann transport (10 atoms, 13 bands, 95 irreducible k-points): 7 s on 4 vCPUs (Intel Xeon).", "BoltzTraP2, band interpolation and search for valleys (10 atoms, 13 bands, 95 irreducible k-points): 3 s on 4 vCPUs (Intel Xeon).", "Together these used 9.5 vCPU-minutes."]}}